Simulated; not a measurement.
{"formula": "Li7SbO6", "space_group": "R3", "property": "refractive index and optical absorption", "method": {"name": "r²SCAN by independent particles, moved to HSE06's gap, without excitons, local fields, phonons or spin–orbit coupling", "program": "dft", "known_error": "In our tests on 54 crystals with direct gaps over 1.2 eV, it missed the refractive index measured below the gap by 3% on average, while Abbe numbers were about a quarter too high, and absorption near the edge was often only half the measured."}, "notes": ["The remaining notes are on the crystal's structure and ground state.", "A real form can lie above another if it is made at high pressure or temperature. DFT can also misrank two forms, as r²SCAN puts rutile above anatase, and hcp Co above bcc.", "The gap in r²SCAN is typically 20 to 30% too narrow, by our tests."], "values": {"refractive_index_at_long_wavelengths": 1.7, "electronic_permittivity": 2.89, "refractive_index_at_589_nm": 1.72, "refractive_index_at_589_nm_by_polarisation": {"across c": 1.71, "along c": 1.73}, "birefringence_at_long_wavelengths": 0.018, "birefringence_at_589_nm": 0.02, "abbe_number": 50, "onset_of_direct_absorption_at_1_per_μm_eV": 5.75, "onset_above_band_gap_eV": 0.07, "onset_of_direct_absorption_at_10_per_μm_eV": 6.3, "direct_absorption_at_589_nm_per_μm": 0, "efficiency_of_an_ideal_solar_cell_0.5_μm_thick_by_direct_absorption_percent": 0.0}, "structure": {"cell": {"a": 5.535, "c": 14.513}, "sites": [["Li", "3a", 0, 0, 0], ["Li", "9b", 0.0058, 0.3906, 0.4609], ["Li", "9b", 0.0161, 0.7322, 0.565], ["Sb", "3a", 0, 0, 0.3475], ["O", "9b", 0.0484, 0.6738, 0.0962], ["O", "9b", 0.0573, 0.3538, 0.9325]], "relaxed_in": "r²SCAN", "starting_structure": "a calculated one from the Materials Project"}, "ground_state": {"method": "r²SCAN", "program": "dft", "energy_above_hull_meV_per_atom": 23, "magnetic_order": "none"}, "notes_on_the_results": {"notes": ["Every transition is moved up by 1.06 eV, which makes the least direct gap 5.75 eV, as in HSE06. The band gap in HSE06 is 5.67 eV, and without phonons nothing is absorbed between the two.", "The transition across r²SCAN's least direct gap, at Γ, is allowed: its Kane energy 2|p|²/m is 2.28 eV, as a mean over polarisations (0.00 across c and 6.9 along c).", "The polarisations' onsets lie close together: their spread, from where one reaches 1 per μm to where all do, is 0.05 eV.", "Up to 13 eV, the mean ε₂, smoothed, has peaks of 1.8 at 7.4 eV and 5.8 at 10.5 eV.", "The onsets share the error of HSE06's gap. In our tests on crystals other than halides to which it gave 4 to 6 eV, HSE06 missed 14 measured band gaps by 0.4 eV on average, nearly always too narrow, and 28 edges of absorption by as much, either way.", "The remaining notes are on the crystal's structure and ground state.", "Another structure of this formula, one from the Materials Project in space group P1, lies 17 meV per atom below the crystal."]}, "run_times": {"this_property": ["HSE06 single point with band energies (14 atoms, 50 k-points, bands at 3 k-points): 15 s on 16 vCPUs (AMD EPYC).", "r²SCAN single point with independent-particle optics, 2 runs (14 atoms, 5×5×5 k-mesh): 11 s (1 k-point for the optics, 23 empty bands) and 3.6 min (33 empty bands) on 4 vCPUs (AMD EPYC).", "Together these used 19 vCPU-minutes."]}}